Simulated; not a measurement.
{"formula": "RbFe2Br6", "space_group": "C2", "property": "relaxed structure and formation energy", "method": {"name": "r²SCAN+U+rVV10 (U = 2.5 eV on Fe)", "program": "dft", "known_error": "On oxides and halides with a U in our tests, it missed measured formation enthalpies by 0.03 eV per atom and volumes by 2% on average. Its competing phases and elements may have used any of our builds. Put on one zero, their energies agreed within 0.13 meV per atom in nine of ten, but about one magnetic run in fifty ended in another state."}, "notes": ["A learned potential took the relaxation's first steps, and DFT finished it. No distortion of lower symmetry was looked for, except any that an order of spins or orbitals brings, so the crystal may be unstable against one.", "The hull is built from a list of measured and predicted phases of these elements, in the same method. Most of those were relaxed by a learned potential and then loosely by DFT, which in a few left the potential's cell as it was.", "The energies of the metals with a U, and of O₂, F₂ and Cl₂, each have a shift that is fitted to measured formation enthalpies.", "A label such as Rb1 counts that element's sites, in the structure's order.", "The formation energy is relative to bcc Rb, Fe's fitted energy and solid Br₂.", "Our list of phases has no other structure of this formula, so none was compared.", "Its gap is called direct or indirect in the zone of the magnetic cell, which is twice as large as the crystal's primitive cell and folds its bands.", "In our tests on five chlorides and bromides, the gap in r²SCAN with a U was up to 1.5 eV too narrow.", "r²SCAN+U+rVV10 can choose the wrong magnetic order, or give one to a crystal that really has none.", "With a U, an order of the d orbitals can distort a crystal far more than it really does."], "caution": "Some of these results are doubtful; see the notes after them.", "structure": {"cell": {"a": 13.535, "b": 15.071, "c": 6.418, "beta": 98.19}, "sites": [["Rb", "2a", 0, 0, 0], ["Rb", "2b", 0, 0.2463, 0.5], ["Fe", "4c", 0.1904, 0.6998, 0.9676], ["Fe", "4c", 0.1925, 0.541, 0.4522], ["Br", "4c", 0.1013, 0.4221, 0.2836], ["Br", "4c", 0.1196, 0.8243, 0.7955], ["Br", "4c", 0.1289, 0.0418, 0.4993], ["Br", "4c", 0.1298, 0.5644, 0.8061], ["Br", "4c", 0.1344, 0.2041, 0.0058], ["Br", "4c", 0.1399, 0.6953, 0.3088]], "relaxed_in": "r²SCAN+U+rVV10 (U = 2.5 eV on Fe)", "before_relaxation": {"source": "a calculated one from the Alexandria database", "space_group": "C2/c", "cell": {"a": 14.24, "b": 15.177, "c": 6.711, "beta": 97.37}, "sites": [["Rb", "4e", 0, 0.1294, 0.25], ["Fe", "8f", 0.2027, 0.4274, 0.2374], ["Br", "8f", 0.124, 0.3083, 0.0738], ["Br", "8f", 0.1295, 0.0802, 0.7309], ["Br", "8f", 0.1501, 0.4335, 0.5755]]}}, "values": {"formation_energy_eV_per_atom": -0.952, "energy_above_hull_meV_per_atom": 92, "band_gap_eV": 1.35, "gap_is_direct": false, "least_direct_gap_eV": 1.41, "density_g_per_cm3": 3.47, "volume_Å3_per_atom": 35.99, "magnetic_order": "antiferromagnetic", "kind_of_order_is_decided_in_this_method": true, "net_moment_μB_per_formula_unit": 0.0, "dimensions_of_bonding": 3, "is_polar": true, "nearest_neighbours_Å": {"Fe–Br": 2.31, "Rb–Br": 3.37}, "neighbours": {"Rb1 and Rb2": "8 Br at 3.37 to 3.93 Å", "Fe1": "4 Br at 2.31 to 2.39 Å [FeBr₄ tetrahedron, angles 104 to 113°]", "Fe2": "4 Br (1 at 2.35, 1 at 2.39 and 2 at 2.56 Å) [FeBr₄ tetrahedron, angles 95 to 121°]", "Br1 and Br2": "1 Fe at 2.31 to 2.35 Å and 1 Rb at 3.37 to 3.46 Å", "Br3 and Br5": "1 Fe at 2.35 to 2.39 Å and 3 Rb at 3.48 to 3.93 Å", "Br4 and Br6": "2 Fe at 2.38 to 2.56 Å (105 to 112° apart)"}, "shortest_distances_of_other_pairs_Å": {"Fe–Fe": 3.92}, "lowest_mixture_of_other_formulas": [{"formula": "Rb3Fe2Br9", "space_group": "P6_3/mmc", "share_of_atoms": 0.518, "formation_energy_eV_per_atom": -1.287, "structure_is_by_analogy": true}, {"formula": "FeBr2", "space_group": "P-3m1", "share_of_atoms": 0.333, "formation_energy_eV_per_atom": -0.838, "structure_is_from": "the Materials Project"}, {"formula": "FeBr3", "space_group": "R-3", "share_of_atoms": 0.148, "formation_energy_eV_per_atom": -0.658, "structure_is_from": "the Materials Project"}], "energy_above_that_mixture_meV_per_atom": 92}, "notes_on_the_results": {"notes": ["The crystal's relaxation began in space group C2/c with 18 atoms in the primitive cell, and didn't keep that symmetry.", "Through its 4 Br, each Fe shares corners with 2 Fe (Fe–Br–Fe 105 to 112°). That count leaves out Rb.", "Occupations of the d shells' natural orbitals, out of 1 for each spin, with U = 2.5 eV on Fe: Fe2, majority 1.00 × 3, 0.99 × 2 and minority 0.99, 0.13, 0.11, 0.06, 0.05; Fe1, majority 1.00 × 5 and minority 0.28 × 2, 0.25, 0.12 × 2.", "The electrons with a U may settle in several states, and this is the lowest that a search found in this cell. The orbitals with a U have less symmetry than the starting structure, and the atoms were free to follow."]}, "run_times": {"relaxation_and_ground_state": ["The learned potential PET-OMat, first guess at the structure, which DFT may not use (18 atoms): 11 s on 4 vCPUs (AMD EPYC).", "r²SCAN+U+rVV10 single point (18 atoms, 16 k-points, spin-polarised): 31 s on 16 vCPUs (AMD EPYC).", "r²SCAN+U+rVV10 search for the lowest filling of the orbitals, 2 runs (18 atoms, spin-polarised, light settings): 9.6 min (5 k-points) and 14 min (4 k-points) on 4 vCPUs (Intel Xeon).", "r²SCAN+U+rVV10 search for the lowest filling of the orbitals (36 atoms, 3 k-points, spin-polarised, light settings): 74 s on 16 vCPUs (Intel Xeon).", "r²SCAN+U+rVV10 single point, 24 runs (spin-polarised): from 12 s to 90 s (both of those: 18 atoms, 16 k-points, light settings) on 16 vCPUs, summing to 10 min.", "r²SCAN+U+rVV10 single point (18 atoms, 16 k-points, light settings): 30 s on 4 vCPUs (Intel Xeon).", "r²SCAN+U+rVV10 relaxation, 9 runs (spin-polarised): from 20 s (18 atoms, 16 k-points, 2 steps) to 5.0 min (36 atoms, 8 k-points, 9 steps) on 16 vCPUs, summing to 21 min.", "r²SCAN+U+rVV10 single point with band energies, 2 runs (36 atoms, 40 k-points, spin-polarised): 3.7 min (bands at 37 k-points) and 3.9 min (bands at 27 k-points) on 16 vCPUs (Intel Xeon).", "Together these used 13 vCPU-hours."]}}